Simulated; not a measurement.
{"formula": "Ag", "space_group": "Fm-3m", "property": "dilute substitutional solute", "of": {"solute": "Sn"}, "method": {"name": "r²SCAN supercell, relaxed in a fixed cell and corrected for its strain", "program": "dft", "known_error": "In pure non-magnetic metals, plain r²SCAN missed 22 measured heats of solution by 0.13 eV on average and up to 0.5, 32 changes of volume by 0.6 Å³ and up to 3.8, with transition metals' the worst, and 18 bindings with a vacancy by 0.07 eV and up to 0.2, and all three heats at saturation were 0.3 to 0.7 eV too high."}, "notes": ["One atom of Sn took the place of one of Ag in a supercell of 48 atoms that repeats every 10.1 Å, and the atoms were relaxed in the fixed cell.", "No site between the atoms was calculated. Each relaxation kept its starting symmetry, so a lower form with less would have been missed. Zero-point motion and the entropy of vibrations are left out."], "values": {"replaces": "Ag", "heat_of_solution_from_its_element_eV": 0.08, "heat_of_solution_at_saturation_eV": 0.08, "change_of_volume_Å3_per_solute_atom": 5.9, "strongest_binding_with_a_neighbouring_vacancy_eV": 0.15}, "structure": {"cell": {"a": 4.105}, "sites": [["Ag", "4a", 0, 0, 0]], "relaxed_in": "r²SCAN", "starting_structure": "a measured one from the Crystallography Open Database"}, "ground_state": {"method": "r²SCAN", "program": "dft", "energy_above_hull_meV_per_atom": 0, "magnetic_order": "none"}, "notes_on_the_results": {"notes": ["Its heat of solution is 0.08 eV, counted from grey Sn (space group Fd-3m). None of the compounds of Sn that were calculated would form first, so the heat at saturation is the same. The higher that is, the less dissolves. r²SCAN puts grey tin about 0.1 eV too low beside the metal, which raises a heat that is counted from it.", "Relaxing moves the nearest atoms: 12 Ag by 0.04 Å outwards on average. By the cell's stress and the host's bulk modulus, each atom of Sn would swell the crystal by 5.9 Å³, or 34% of a mean atom's volume. No moment was put on the solute.", "Its binding energy with a vacancy of Ag at 2.90 Å is 0.15 eV, so they attract. There the Sn moves 0.11 Å towards the empty site. That is counted from the solute and the vacancy in cells of their own, with every cell corrected for its strain."]}, "run_times": {"this_property": ["Choice of a supercell: 3 s on 16 vCPUs (AMD EPYC).", "r²SCAN single point, 3 runs (1 atom, 8,640 k-points): 38 to 40 s each on 4 vCPUs (AMD EPYC), summing to 2.0 min.", "r²SCAN single point, 6 runs: from 54 s (48 atoms, 3×3×3 k-mesh, spin-polarised) to 3.9 min (47 atoms, 180 k-points) on 16 vCPUs (AMD EPYC), summing to 13 min.", "r²SCAN relaxation in a fixed cell, 6 runs (3×3×3 k-mesh): from 33 s (48 atoms, 3 steps) to 93 s (47 atoms, 4 steps) on 16 vCPUs (AMD EPYC), summing to 5.6 min.", "Together these used 5.2 vCPU-hours.", "Its runs, timed or not, include those on the perfect crystal, but not any shared ones behind its elements' energies and its competing phases."]}}